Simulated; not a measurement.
{"formula": "Sb2Se3", "space_group": "Pnma", "property": "the electronic and static permittivities, Born charges and optical vibrations at Γ", "method": {"name": "the dielectric response, starting from the crystal as relaxed in r²SCAN", "program": "our DFT code", "run_in": "r²SCAN", "as_run": ["Our DFT code calculated the response to a field and the vibrations at Γ by perturbation theory in r²SCAN, for the relaxed crystal."], "by_quantity": ["birefringence: r²SCAN, of the electrons alone, at long wavelengths; in size", "refractive index: r²SCAN, of the electrons alone, at long wavelengths"], "in_general": "Perturbation theory gives the electronic permittivity and, except in most magnets, the Born charges. Where it can't take the ground state's functional, another stands in. Harmonic vibrations give the ions' part. Against measurements, r²SCAN's electronic permittivity was typically 5% off (HSE06's 2%), at worst 31% high or 66% low, and the top frequency 3%. Across 120 crystals, r²SCAN's static permittivity was typically 4% off below 20, and 21% above. Our DFT code gives the electrons' response and force constants. A repeat uses VASP. Our own scripts take slopes where runs give only forces or Berry phases, impose symmetry and sum rules, find the modes, and apply Gonze and Lee's formulas.", "caveats": ["In our tests r²SCAN's ε∞ was 7% above measurement in GaAs, but 29% in Cu₂O, whose band edge has d states."]}, "notes": ["Our DFT code calculated the response to a field and the vibrations at Γ by perturbation theory in r²SCAN, for the relaxed crystal."], "caution": "Some of these results are doubtful; see the notes after them.", "structure": {"cell": {"a": 12.463, "b": 3.999, "c": 11.769}, "sites": [["Sb", "4c", 0.0376, 0.25, 0.1705], ["Sb", "4c", 0.3611, 0.25, 0.9631], ["Se", "4c", 0.0505, 0.25, 0.6269], ["Se", "4c", 0.2052, 0.25, 0.3097], ["Se", "4c", 0.3718, 0.25, 0.5538]], "relaxed_in": "r²SCAN", "starting_structure": "a measured one from the Crystallography Open Database"}, "values": {"electronic_permittivity": 12.98, "static_permittivity": 60.8, "refractive_index": 3.602, "birefringence": 1.16, "lowest_optical_vibration_at_Γ_in_cm⁻¹": 14, "highest_vibration_at_Γ_without_the_longitudinal_shift_in_cm⁻¹": 234, "highest_vibration_at_Γ_with_the_longitudinal_shift_in_cm⁻¹": 234}, "notes_on_the_results": {"notes": ["Electronic permittivity ε∞, with the ions held: 8.22 along a, 16.22 along b and 14.49 along c, with a mean of 12.98. Well below the gap and above the vibrations, the mean gives a refractive index of 3.602, and the birefringence is 1.160. In r²SCAN, whose gaps are usually too narrow, the least direct gap is only 1.21 eV, so the index and the figures that follow from it may be too large. In our tests r²SCAN's ε∞ was 7% above measurement in GaAs, but 29% in Cu₂O, whose band edge has d states.", "Born charges in e, as means over directions: Sb1 +4.24 (principal values +1.26, +5.19 and +6.29), Sb2 +4.33 (principal values +2.03, +3.99 and +6.97), Se1 −2.93 (principal values −3.82, −3.81 and −1.15), Se2 −2.65 (principal values −3.83, −3.26 and −0.86), Se3 −3.00 (principal values −4.51, −3.43 and −1.05).", "Static permittivity, with the ions free and the cell held: 10.7 along a, 95.7 along b and 75.9 along c, with a mean of 60.8. Of the 47.8 that the ions add to the mean, 15.5 comes from the vibration at 79 cm⁻¹ (kinetic energy 62% Se and 38% Sb), 9.87 from that at 44 cm⁻¹ (82% Sb and 18% Se) and 8.68 from that at 64 cm⁻¹ (60% Sb and 40% Se). The lowest vibration that adds 0.1 or more is at 25 cm⁻¹ (54% Se and 46% Sb), and adds 0.14. The polar vibrations' mean frequency, weighted by what each adds and taken over inverse squares, is 48 cm⁻¹.", "Optical vibrations at Γ, without the longitudinal shift, run from 14 to 234 cm⁻¹, and number 57. The lowest one's kinetic energy is 57% Sb and 43% Se, and the highest one's 58% Se and 42% Sb. With the field that a long polar wave brings, the highest frequency in any direction is 234 cm⁻¹.", "The lowest frequency is too near zero to tell whether the crystal would distort, since for such a vibration a real one under 20 cm⁻¹ can't be told from an imaginary one."], "on_the_method": {"caveats": ["In r²SCAN, whose gaps are usually too narrow, the least direct gap is only 1.21 eV, so the index and the figures that follow from it may be too large.", "The lowest frequency is too near zero to tell whether the crystal would distort, since for such a vibration a real one under 20 cm⁻¹ can't be told from an imaginary one."]}}, "run_times": {"this_calculation": ["Our DFT code, r²SCAN DFPT Γ-point phonons, permittivity and Born charges with their ground state (20 atoms, 40 k-points, 576-point k-mesh for the field's response in a reduced basis): 22 min on 16 vCPUs (AMD EPYC)."]}}